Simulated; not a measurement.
{"formula": "MnInO3", "space_group": "P6_3/mmc", "property": "core-level binding energy in X-ray photoemission", "of": {"line": "In 3d5/2"}, "method": {"name": "HSE06 without the valence electrons' spin–orbit coupling, with a core electron taken out of one atom in a supercell of 80 atoms, and the valence electrons relaxed (ΔSCF)", "program": "dft", "known_error": "In our tests without moments, this calculation in HSE06 put 15 measured lines of elements past Ti too low by 0.4 to 2.8 eV, so only differences between one element's crystals should be set against measurements."}, "notes": ["The spins were started in the crystal's antiferromagnetic order, but without its U.", "Counted from the valence band's top, an energy tells as much of that top as of the atom's charge, and a spectrum that is counted from the Fermi level would lie higher.", "The energies are the calculation's own, with no measured line to set their scale. In the supercell, the DFT code's search for a lower state of the electrons was off. Satellites, vibrations and surfaces are left out.", "The remaining notes are on the crystal's structure and ground state.", "Another structure of this formula, one from the Materials Project in space group P6_3cm, lies 6 meV per atom below the crystal.", "A real form can lie above another if it is made at high pressure or temperature. DFT can also misrank two forms, as r²SCAN puts rutile above anatase, and hcp Co above bcc.", "In our tests on oxides, the gap in r²SCAN with a U missed measured ones by 0.5 eV on average, and was about as often too wide as too narrow.", "r²SCAN+U can choose the wrong magnetic order, or give one to a crystal that really has none."], "caution": "The crystal's structure or ground state is in some doubt; see the notes after the results.", "structure": {"cell": {"a": 3.403, "c": 11.599}, "sites": [["Mn", "2c", "1/3", "2/3", 0.25], ["In", "2a", 0, 0, 0], ["O", "2b", 0, 0, 0.25], ["O", "4f", "1/3", "2/3", 0.0852]], "relaxed_in": "r²SCAN+U (U = 1.7 eV on Mn)", "starting_structure": "a calculated one from the Materials Project"}, "values": {"binding_energy_from_the_valence_band_top_eV": 440.81, "counted_from": "the valence band's top"}, "ground_state": {"method": "r²SCAN+U", "program": "dft", "energy_above_hull_meV_per_atom": 7, "magnetic_order": "antiferromagnetic", "kind_of_order_is_decided_in_this_method": false}, "notes_on_the_results": {"notes": ["The same calculation in plain r²SCAN gives 444.35 eV. Part of that difference is the core's own, and alike in all of the element's crystals.", "The hole leaves the supercell charged. The DFT code adds 0.30 eV for its periodic images, with the electrons' permittivity of 5.7 to 8.0 that it gives in PBEsol+U.", "The remaining notes are on the crystal's structure and ground state.", "The magnetic order is undecided, since the states that were compared may fill their orbitals differently.", "In rougher runs, whose k-points may differ, another magnetic order lies only 1.0 meV per Mn below the one that is given, and has a gap in r²SCAN+U that is about 0.4 eV wider.", "In its magnetic order, a distortion strains the crystal by up to 0.6%, which is averaged out in the structure that is given."]}, "run_times": {"this_property": ["HSE06 single point (20 atoms, 32 k-points, spin-polarised): 1.9 min on 16 vCPUs (AMD EPYC).", "PBEsol+U DFPT permittivity and Born charges with their ground state (20 atoms, 162 k-points, further k-points of its own for the field's response, spin-polarised): 60 s on 16 vCPUs (AMD EPYC).", "pydefect, image-charge correction: 2 s on 4 vCPUs (AMD EPYC).", "HSE06 ΔSCF core-level binding energy from a ground state and a core-hole run (80 atoms, 8 k-points, spin-polarised): 51 min on 32 vCPUs (AMD EPYC).", "r²SCAN+U single point (20 atoms, 32 k-points, spin-polarised): 12 s on 4 vCPUs (AMD EPYC).", "r²SCAN single point (20 atoms, 32 k-points, spin-polarised): 21 s on 4 vCPUs (AMD EPYC).", "r²SCAN ΔSCF core-level binding energy from a ground state and a core-hole run (80 atoms, 8 k-points, spin-polarised): 3.9 min on 16 vCPUs (AMD EPYC).", "Together these used 29 vCPU-hours."]}}